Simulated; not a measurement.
{"formula": "C12H16Br2N2Na2O7S2", "space_group": "C2", "property": "electric field gradients and quadrupole couplings", "method": {"name": "r²SCAN+rVV10", "program": "dft", "known_error": "In our tests on 74 crystals, 83 quadrupole couplings of various elements lay typically 10% from the measured ones, and within 25% four times in five, though small ones can be far off."}, "notes": ["The gradients are for atoms at rest. Vzz is the tensor's principal value of largest size. A coupling is the size of eQVzz/h, for the isotope's tabulated quadrupole moment Q (Stone, IAEA, INDC(NDS)-0833, 2021). A site's number counts its element's sites in the structure's order.", "Our tests had no ²H, and no ¹⁴N in a molecule. Where water or a CH₃, NH₃ or NH₄ group turns, a measured coupling is an average, and can be far smaller.", "The remaining notes are on the crystal's structure and ground state.", "The gap in r²SCAN+rVV10 is typically 20 to 30% too narrow, by our tests."], "caution": "Some of these results are doubtful; see the notes after them.", "values": {"sites": {"Na": {"Vzz_1e21_V_per_m2": -0.69, "asymmetry": 0.67, "isotope": "23Na", "quadrupole_coupling_size_MHz": 1.74, "highest_NQR_line_MHz": 0.934}, "C1": {"Vzz_1e21_V_per_m2": 3.16, "asymmetry": 0.15}, "C2": {"Vzz_1e21_V_per_m2": 2.98, "asymmetry": 0.1}, "C3": {"Vzz_1e21_V_per_m2": -2.15, "asymmetry": 0.46}, "C4": {"Vzz_1e21_V_per_m2": 2.93, "asymmetry": 0.13}, "C5": {"Vzz_1e21_V_per_m2": 3.16, "asymmetry": 0.15}, "C6": {"Vzz_1e21_V_per_m2": 3.28, "asymmetry": 0.06}, "O1": {"Vzz_1e21_V_per_m2": -13.4, "asymmetry": 0.77, "isotope": "17O", "quadrupole_coupling_size_MHz": 8.32, "highest_NQR_line_MHz": 2.28}, "O2": {"Vzz_1e21_V_per_m2": 12.7, "asymmetry": 0.07, "isotope": "17O", "quadrupole_coupling_size_MHz": 7.88, "highest_NQR_line_MHz": 2.36}, "O3": {"Vzz_1e21_V_per_m2": -14.3, "asymmetry": 0.82, "isotope": "17O", "quadrupole_coupling_size_MHz": 8.83, "highest_NQR_line_MHz": 2.4}, "O4": {"Vzz_1e21_V_per_m2": 11.7, "asymmetry": 0.05, "isotope": "17O", "quadrupole_coupling_size_MHz": 7.27, "highest_NQR_line_MHz": 2.18}, "N": {"Vzz_1e21_V_per_m2": 12.0, "asymmetry": 0.95, "isotope": "14N", "quadrupole_coupling_size_MHz": 5.95, "highest_NQR_line_MHz": 5.88}, "H1": {"Vzz_1e21_V_per_m2": 3.42, "asymmetry": 0.14, "isotope": "2H", "quadrupole_coupling_size_MHz": 0.236, "highest_NQR_line_MHz": 0.185}, "H2": {"Vzz_1e21_V_per_m2": 2.85, "asymmetry": 0.06, "isotope": "2H", "quadrupole_coupling_size_MHz": 0.197, "highest_NQR_line_MHz": 0.151}, "H3": {"Vzz_1e21_V_per_m2": 2.9, "asymmetry": 0.06, "isotope": "2H", "quadrupole_coupling_size_MHz": 0.2, "highest_NQR_line_MHz": 0.153}, "H4": {"Vzz_1e21_V_per_m2": 2.96, "asymmetry": 0.06, "isotope": "2H", "quadrupole_coupling_size_MHz": 0.205, "highest_NQR_line_MHz": 0.157}, "H5": {"Vzz_1e21_V_per_m2": 2.79, "asymmetry": 0.05, "isotope": "2H", "quadrupole_coupling_size_MHz": 0.193, "highest_NQR_line_MHz": 0.147}, "H6": {"Vzz_1e21_V_per_m2": 3.3, "asymmetry": 0.13, "isotope": "2H", "quadrupole_coupling_size_MHz": 0.228, "highest_NQR_line_MHz": 0.179}, "H7": {"Vzz_1e21_V_per_m2": 2.85, "asymmetry": 0.06, "isotope": "2H", "quadrupole_coupling_size_MHz": 0.197, "highest_NQR_line_MHz": 0.151}, "H8": {"Vzz_1e21_V_per_m2": 4.18, "asymmetry": 0.11, "isotope": "2H", "quadrupole_coupling_size_MHz": 0.289, "highest_NQR_line_MHz": 0.224}, "S": {"Vzz_1e21_V_per_m2": 1.34, "asymmetry": 0.4, "isotope": "33S", "quadrupole_coupling_size_MHz": 2.25, "highest_NQR_line_MHz": 1.15}, "Br": {"Vzz_1e21_V_per_m2": 95.7, "asymmetry": 0.05, "Vzz_axis": "towards a neighbouring N", "isotope": "79Br", "quadrupole_coupling_size_MHz": 714, "highest_NQR_line_MHz": 357}}}, "structure": {"cell": {"a": 10.14, "b": 6.647, "c": 14.573, "beta": 106.31}, "sites": [["Na", "4c", 0.1326, 0.0007, 0.9574], ["C", "4c", 0.0638, 0.1669, 0.3117], ["C", "4c", 0.0651, 0.073, 0.3969], ["C", "4c", 0.1849, 0.1796, 0.2848], ["C", "4c", 0.1932, 0.5042, 0.5734], ["C", "4c", 0.1926, 0.6, 0.6583], ["C", "4c", 0.1867, -0.0088, 0.4545], ["O", "2a", 0, 0.7383, 0], ["O", "4c", 0.0951, 0.1418, 0.1002], ["O", "4c", 0.1907, 0.334, 0.9203], ["O", "4c", 0.1851, 0.8179, 0.8322], ["N", "4c", 0.0789, 0.4768, 0.1583], ["H", "4c", 0.0337, 0.6457, 0.054], ["H", "4c", 0.0311, 0.227, 0.7344], ["H", "4c", -0.0299, 0.0618, 0.4167], ["H", "4c", 0.0998, 0.4382, 0.5284], ["H", "4c", 0.0994, 0.6127, 0.6806], ["H", "4c", 0.103, 0.4017, 0.8897], ["H", "4c", 0.1889, 0.9157, 0.5208], ["H", "4c", 0.2431, 0.3435, 0.8743], ["S", "4c", 0.1746, 0.2839, 0.1709], ["Br", "4c", 0.1598, 0.6704, 0.2537]], "relaxed_in": "r²SCAN+rVV10", "starting_structure": "a measured one from the Crystallography Open Database"}, "ground_state": {"method": "r²SCAN+rVV10", "program": "dft", "energy_above_hull_meV_per_atom": 292, "magnetic_order": "none"}, "notes_on_the_results": {"notes": ["Among the atoms of Br, Vzz lies along 2 different directions.", "By Löwdin's projections, Br's p orbital along the axis of Vzz holds 1.05 electrons, and the two across it 1.96 each on average. These counts move charge from anions to cations, so they compare only between sites with like neighbours, and to about 0.03 electron. In our tests such counts followed large changes of a gradient, but not always those of about 10%.", "Where the asymmetry is near 1, Vzz's sign and axis say little.", "The remaining notes are on the crystal's structure and ground state.", "Its volume ends 8% smaller than in the measured structure from which it began. The calculation leaves out thermal and zero-point expansion."]}, "run_times": {"this_property": ["r²SCAN+rVV10 single point with electric field gradients (43 atoms, 100 k-points): 20 s on 16 vCPUs (AMD EPYC).", "r²SCAN+rVV10 single point (43 atoms, 100 k-points): 34 s on 16 vCPUs (AMD EPYC).", "Together these used 14 vCPU-minutes."]}}